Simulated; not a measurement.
{"formula": "CuTi2O2(PO4)2", "space_group": "P2_1/c", "property": "a calculation that gave no result", "of": {"calculation": "magnetocrystalline anisotropy", "settings": {"functional": "r2SCAN", "self-consistent": false}}, "method": {"name": "magnetocrystalline anisotropy, for the crystal as relaxed in r²SCAN", "program": "dft"}, "notes": ["The remaining notes are on the crystal's structure and ground state.", "r²SCAN can choose the wrong magnetic order, or give one to a crystal that really has none."], "caution": "The crystal's structure or ground state is in some doubt; see the notes after the results.", "structure": {"cell": {"a": 7.054, "b": 7.846, "c": 7.28, "beta": 119.1}, "sites": [["Cu", "2a", 0, 0, 0], ["Ti", "4e", 0.2627, 0.2184, 0.4645], ["P", "4e", 0.2501, 0.5976, 0.2521], ["O", "4e", 0.0565, 0.712, 0.1219], ["O", "4e", 0.1842, 0.0291, 0.8755], ["O", "4e", 0.2248, 0.1475, 0.2222], ["O", "4e", 0.3129, 0.0097, 0.6143], ["O", "4e", 0.4412, 0.7074, 0.4033]], "relaxed_in": "r²SCAN", "starting_structure": "a calculated one from the Materials Project"}, "ground_state": {"method": "r²SCAN", "program": "dft", "energy_above_hull_meV_per_atom": 0, "magnetic_order": "ferromagnetic", "kind_of_order_is_decided_in_this_method": false}, "notes_on_the_results": {"notes": ["The anisotropy is not settled, since second variation couldn't be solved, and self-consistent runs alone aren't made for an order of so low a symmetry. The finest k-mesh has 32 points, with a smearing of 0.05 eV.", "The remaining notes are on the crystal's structure and ground state.", "The magnetic order is undecided, since the lowest states are too close to rank with confidence.", "The gap depends on the order: in r²SCAN and on the same k-points, another state, with opposed spins and no net moment, has a gap that is 0.16 eV wider.", "Without a U, the gap in r²SCAN of a compound with moments on an open d shell can be several times too narrow."]}, "run_times": {"this_calculation": ["r²SCAN single point with force-theorem magnetic anisotropy, stopped by an error (30 atoms, 32 k-points, spin-polarised): 46 s on 16 vCPUs (AMD EPYC).", "r²SCAN single point (30 atoms, 32 k-points, spin-polarised): 25 s on 16 vCPUs (AMD EPYC).", "pymatgen, Ewald sums of magnetic dipoles: 1 s on 4 vCPUs (AMD EPYC).", "Together these used 19 vCPU-minutes."]}}